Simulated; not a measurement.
{"formula": "ScPt5", "space_group": "P-62m", "property": "plasma frequency and Fermi velocity", "method": {"name": "r²SCAN", "program": "The DFT code and BoltzTraP2 26.3.1", "known_error": "In our tests on 28 metals, its plasma frequencies missed the measured ones by 13% in the median and were mostly too high, most of all in the magnets Fe and FeSn, at 1.7 and 2.6 times the measured."}, "notes": ["BoltzTraP2 interpolated the bands from 1125 irreducible k-points. The sums over the Fermi surface are at 300 K, without spin–orbit coupling. The plasma frequency is Drude's, unscreened. All electrons are taken to have one mean free path λ, which isn't calculated. Correlations that make electrons heavier are left out."], "caution": "The crystal's structure or ground state is in some doubt; see the notes after the results.", "values": {"plasma_frequency_eV": 4.72, "rms_fermi_velocity_1e5_m_per_s": 3.76, "resistivity_times_mean_free_path_1e-16_ohm_m2": 10.2, "lowest_plasma_frequency_eV": 4.7, "highest_plasma_frequency_eV": 4.75, "resistivity_times_mean_free_path_along_best_axis_1e-16_ohm_m2": 9.12, "resistivity_times_mean_free_path_along_worst_axis_1e-16_ohm_m2": 10.9}, "structure": {"cell": {"a": 4.899, "c": 4.562}, "sites": [["Sc", "1a", 0, 0, 0], ["Pt", "2c", "1/3", "2/3", 0], ["Pt", "3g", 0.3466, 0, 0.5]], "relaxed_in": "r²SCAN", "starting_structure": "a calculated one from the Alexandria database"}, "ground_state": {"method": "r²SCAN", "program": "dft", "energy_above_hull_meV_per_atom": 95, "magnetic_order": "none"}, "notes_on_the_results": {"notes": ["The plasma frequency is 4.70 eV in the ab plane and 4.75 along c, with a root mean square of 4.72. On their own k-mesh, these sums have 0.95 states per eV and atom at the Fermi level.", "The resistivity times λ is 10.9 × 10⁻¹⁶ Ω m² in the ab plane and 9.12 along c, with a harmonic mean of 10.2.", "The remaining notes are on the crystal's structure and ground state.", "Another structure of this formula, one from Alexandria in space group Cmmm, lies 89 meV per atom below the crystal."]}, "run_times": {"this_property": ["r²SCAN single point with band energies, 5 runs (6 atoms, 576 k-points): from 24 s (bands at 84 k-points) to 68 s (bands at 320 k-points) on 4 vCPUs (Intel Xeon), summing to 3.6 min.", "r²SCAN single point with band energies, 2 runs (6 atoms, 576 k-points): 14 s (bands at 440 k-points) and 22 s (bands at 1,125 k-points) on 16 vCPUs (Intel Xeon).", "BoltzTraP2, band interpolation and Boltzmann transport, 4 runs (6 atoms): from 6 s (6 bands, 84 irreducible k-points) to 14 s (7 bands, 1,125 irreducible k-points) on 4 vCPUs (AMD EPYC), summing to 36 s.", "Together these used 26 vCPU-minutes."]}}